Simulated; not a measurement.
{"formula": "Cs2HgZn2Br6", "space_group": "P-1", "property": "relaxed structure and formation energy", "method": {"name": "r²SCAN+rVV10", "program": "our DFT code"}, "notes": ["A learned potential took the relaxation's first steps, and DFT finished it. No distortion of lower symmetry was looked for, except any that an order of spins or orbitals brings, so the crystal may be unstable against one.", "The values with spin–orbit coupling rest on a further run, with no atom moved. All the others leave it out. In our tests on six compounds, our DFT code and VASP differed by 0.01 eV per atom on average in the coupling's effect on the formation energy.", "The hull is built from a list of measured and predicted phases of these elements, in the same method. Most of those were relaxed by a learned potential and then loosely by DFT, which in a few left the potential's cell as it was.", "A label such as Br1 counts that element's sites, in the structure's order.", "The formation energy is relative to bcc Cs, solid Hg, hcp Zn and solid Br₂.", "Our list of phases has no other structure of this formula, so none was compared.", "The gap of a halide in r²SCAN+rVV10 is typically 25 to 35% too narrow, by our tests."], "values": {"formation_energy_eV_per_atom": -1.291, "energy_above_hull_meV_per_atom": 56, "cohesive_energy_eV_per_atom": 2.61, "band_gap_eV": 3.98, "gap_is_direct": false, "least_direct_gap_eV": 4.03, "density_g_per_cm3": 4.43, "volume_Å3_per_atom": 36.66, "magnetic_order": "none", "formation_energy_with_spin_orbit_eV_per_atom": -1.28, "band_gap_with_spin_orbit_eV": 3.92, "least_direct_gap_with_spin_orbit_eV": 3.97, "dimensions_of_bonding": 3, "is_polar": false, "nearest_neighbours_Å": {"Zn–Br": 2.36, "Cs–Br": 3.58, "Hg–Zn": 3.58}, "neighbours": {"Cs": "8 Br at 3.58 to 4.16 Å and 1 Hg at 3.75 Å [2 more Br at 4.93 to 5.06 Å]", "Hg": "2 Zn at 3.58 Å and 2 Cs at 3.75 Å", "Zn": "4 Br (2 at 2.36, 1 at 2.49 and 1 at 2.51 Å) [ZnBr₄ tetrahedron, angles 95 to 122°]", "Br1": "2 Zn at 2.49 and 2.51 Å (85° apart) and 2 Cs at 3.69 and 4.16 Å", "Br2": "1 Zn at 2.36 Å and 3 Cs (1 at 3.58, 1 at 3.63 and 1 at 3.68 Å)", "Br3": "1 Zn at 2.36 Å and 3 Cs (1 at 3.70, 1 at 3.71 and 1 at 3.77 Å)"}, "shortest_distances_of_other_pairs_Å": {"Zn–Zn": 3.38}, "lowest_mixture_of_other_formulas": [{"formula": "Cs2ZnBr4", "space_group": "Pnma", "share_of_atoms": 0.636, "formation_energy_eV_per_atom": -1.683, "structure_is_from": "the Materials Project"}, {"formula": "ZnBr2", "space_group": "I4_1/acd", "share_of_atoms": 0.273, "formation_energy_eV_per_atom": -1.011, "structure_is_from": "the Materials Project"}, {"formula": "Hg", "share_of_atoms": 0.091}], "energy_above_that_mixture_meV_per_atom": 56}, "structure": {"cell": {"a": 6.24, "b": 7.422, "c": 9.363, "alpha": 110, "beta": 97.55, "gamma": 90.39}, "sites": [["Cs", "2i", 0.2183, 0.4947, 0.2537], ["Hg", "1a", 0, 0, 0], ["Zn", "2i", 0.1791, 0.0043, 0.6532], ["Br", "2i", 0.2264, 0.0237, 0.3984], ["Br", "2i", 0.2771, 0.7047, 0.6697], ["Br", "2i", 0.306, 0.297, 0.8474]], "relaxed_in": "r²SCAN+rVV10", "before_relaxation": {"source": "a calculated one from the Alexandria database", "space_group": "P-1", "cell": {"a": 6.506, "b": 7.742, "c": 9.948, "alpha": 112.09, "beta": 94.71, "gamma": 90.1}, "sites": [["Cs", "2i", 0.2487, 0.4853, 0.2543], ["Hg", "1a", 0, 0, 0], ["Zn", "2i", 0.1627, 0.0093, 0.647], ["Br", "2i", 0.227, 0.0101, 0.4002], ["Br", "2i", 0.2577, 0.7164, 0.6591], ["Br", "2i", 0.2672, 0.3038, 0.8342]]}}, "notes_on_the_results": {"notes": ["Through its 4 Br, Zn shares an edge with 1 Zn. That count leaves out Cs and Hg.", "No moments survive from a start with parallel spins.", "The band gap is indirect, from the zone-boundary point k = (0, 0, 0.5) to a point near k = (0.03, 0.13, −0.32). At their nearest, the two edges' k-points lie 0.21 Å⁻¹ apart. The least direct gap lies at a point near k = (0.05, 0.1, −0.36). Here k is in the reciprocal axes of the conventional cell."], "on_the_method": {"known_error": "On compounds with a large volume per atom in our tests, it missed measured formation enthalpies by 0.06 eV per atom and volumes by 1.7% on average. Its competing phases and elements may have used any of our builds. Put on one zero, their energies agreed within 0.13 meV per atom in nine of ten, but about one magnetic run in fifty ended in another state."}}, "run_times": {"relaxation_and_ground_state": ["The learned potential PET-MAD, first guess at the structure, which DFT may not use (11 atoms): 14 s on 4 vCPUs (AMD EPYC).", "Our DFT code, r²SCAN+rVV10 single point (11 atoms, 24 k-points, spin-polarised): 9 s on 16 vCPUs (Intel Xeon).", "Our DFT code, r²SCAN+rVV10 single point (11 atoms, 18 k-points): 14 s on 4 vCPUs (Intel Xeon).", "Our DFT code, r²SCAN+rVV10 relaxation, 3 runs (11 atoms): from 4 s (30 k-points, 2 steps) to 25 s (24 k-points, 8 steps) on 16 vCPUs, summing to 35 s.", "Our DFT code, r²SCAN+rVV10 single point with band energies, 3 runs (11 atoms, 30 k-points): from 4 s (bands at 15 k-points) to 14 s (bands at 38 k-points) on 16 vCPUs, summing to 29 s.", "Our DFT code, r²SCAN+rVV10+SOC single point with band energies (11 atoms, 18 k-points, bands at 15 k-points): 6 s on 16 vCPUs (AMD EPYC).", "Together these used 23 vCPU-minutes."]}}